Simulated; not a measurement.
{"formula": "Pr2Zn6Ge3", "space_group": "P-62m", "property": "vacancy", "of": {"defect": "Zn vacancy", "site": ["Zn", "3g", 0.7102, 0, 0.5], "charge": 0}, "method": {"name": "r²SCAN supercell, relaxed in a fixed cell", "program": "our DFT code", "known_error": "In 25 pure metals the vacancy's energy was 0.3 eV from the measured one on average and up to 1.1 eV off; no alloy or metallic compound was checked, and of magnetic compounds only two oxides, whose O vacancies were 0.3 and 0.9 eV too high."}, "notes": ["It is in a supercell of 66 atoms that repeats every 11.2 Å.", "Its cell was run without spin, so no moment was looked for.", "The 4f electrons of Pr are held in the core, so their moments are left out, and their number can't change beside a vacancy.", "In the compound the chemical potential of Zn is at most its element's, and wherever it is lower, the vacancy costs less by as much.", "An element's sites are numbered in the order in which the structure lists them.", "The remaining notes are on the crystal's structure and ground state.", "Pr is calculated as trivalent, with its 4f electrons held in the core, so their moment and levels are left out. Its PAW file is pslibrary's, regenerated with an added f projector that was set by agreement with VASP."], "structure": {"cell": {"a": 7.621, "c": 4.105}, "sites": [["Pr", "2c", "1/3", "2/3", 0], ["Zn", "3f", 0.1878, 0, 0], ["Zn", "3g", 0.7102, 0, 0.5], ["Ge", "3g", 0.3784, 0, 0.5]], "relaxed_in": "r²SCAN", "starting_structure": "a measured one from the Crystallography Open Database"}, "values": {"formation_energy_with_its_atom_put_in_its_element_eV": 0.5, "the_same_with_no_atom_moved_eV": 0.63, "element_as": "hcp Zn (space group P6_3/mmc)", "change_of_net_moment_without_4f_moments_muB": null}, "ground_state": {"method": "r²SCAN", "program": "our DFT code", "energy_above_hull_meV_per_atom": 0, "magnetic_order_without_4f_moments": "none"}, "notes_on_the_results": {"notes": ["Of the sites that DFT relaxed, the cheapest is Zn2.", "Relaxing moves the nearest atoms: 3 Ge by 0.08 Å inwards; 4 Zn by 0.02 Å inwards.", "A learned potential (PET-OMat) gave DFT its first guesses, and found no other low minimum by pushing the atoms around this vacancy. Also relaxed: Zn1, 0.27 eV higher (its largest move is Zn's 0.22 Å). That comparison is only on the relaxation's coarser k-points."]}, "run_times": {"this_property": ["The learned potential PET-OMat, relaxations of a supercell with a vacancy (65 atoms, 2 defect positions): 45 s on 16 vCPUs (AMD EPYC).", "Our DFT code, r²SCAN relaxation in a fixed cell, 3 runs (3×3×3 k-mesh): from 83 s (66 atoms, 4 steps) to 1.8 min (65 atoms, 5 steps) on 16 vCPUs (AMD EPYC), summing to 4.6 min.", "Our DFT code, r²SCAN single point, 2 runs (11 atoms): 17 s (162 k-points) and 43 s (750 k-points) on 4 vCPUs (AMD EPYC).", "Our DFT code, r²SCAN single point, 3 runs (65 atoms): from 53 s (3×3×3 k-mesh) to 3.8 min (5×5×5 k-mesh) on 16 vCPUs (AMD EPYC), summing to 5.6 min.", "Together these used 3.0 vCPU-hours.", "Its runs, timed or not, include those on the perfect crystal, but not any shared ones behind its element's energy."]}}